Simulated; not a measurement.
{"formula": "ThCo2Sn2", "space_group": "P4/nmm", "property": "surface energy and work function", "of": {"face": "(1 0 0)", "termination": "ThCo2Sn2, with ThCo2Sn2 at 2.23 Å beneath it as cut"}, "method": {"name": "r²SCAN on a slab", "program": "dft", "known_error": "In our r²SCAN tests on four faces of Fe and Ni, work functions were 0.25 to 1.0 eV too low, and Fe's mean surface energy matched measurement; other magnets' are untested."}, "notes": ["The slab was started in the crystal's magnetic order, and no other was tried at the face.", "The surface stress is rough: in our test on one face of a metal, it went from 0.8 to 1.9 N/m with the mesh and the thickness.", "The moments are sizes, for each element's outermost atoms, however deep those lie. Each is within a sphere whose radius is about 0.4 of its atom's shortest bond, so a change in that bond at the face changes the value by that alone.", "The cut breaks 13.3 Th–Co (3.24 to 3.41 Å), 13.3 Th–Sn (3.32 to 3.45 Å), 8.9 Co–Sn (2.55 to 2.57 Å), 4.4 Co–Co (3.06 to 3.12 Å) and 4.4 Sn–Sn (3.12 to 3.17 Å) bonds per nm², for the two new faces together.", "The slab is bare and stoichiometric. A learned potential (PET-OMat) chose its cut and starting positions, from which r²SCAN relaxed it, with its middle held. A reconstruction may have been missed, and no other thickness was tried.", "The values leave out spin–orbit coupling.", "The remaining notes are on the crystal's structure and ground state.", "r²SCAN puts the magnetic metals Cr, Fe and Co too low in energy beside many of their compounds, so one that has been made can seem unstable, most of all where that element is among its competing phases.", "r²SCAN can give a metal moments that are too large, or that the real one lacks, and can choose the wrong order."], "caution": "The crystal's structure or ground state is in some doubt; see the notes after the results.", "structure": {"origin_choice": 2, "cell": {"a": 4.42, "c": 10.199}, "sites": [["Th", "2c", 0.25, 0.25, 0.237], ["Co", "2a", 0.75, 0.25, 0], ["Co", "2c", 0.25, 0.25, 0.6311], ["Sn", "2b", 0.75, 0.25, 0.5], ["Sn", "2c", 0.25, 0.25, 0.8744]], "relaxed_in": "r²SCAN", "starting_structure": "a calculated one from the Materials Project", "slab": {"atoms": 60, "thickness_A": 13.3, "surface_cell": {"a": 8.84, "b": 10.2, "gamma": 89.6}}}, "values": {"surface_energy_J_per_m2": 1.24, "work_function_eV": 4.14, "tensile_surface_stress_averaged_over_directions_N_per_m": 1.6, "outer_atoms_move_out_from_slab_middle_A": {"Sn": {"least": 0.23, "greatest": 0.34}, "Co": {"least": -0.2, "greatest": -0.03}, "Th": -0.34}, "moment_within_spheres_of_topmost_atoms_μB": {"Co": 1.65}, "their_moment_within_spheres_in_the_crystal_μB": {"Co": 1.26}}, "ground_state": {"method": "r²SCAN", "program": "dft", "energy_above_hull_meV_per_atom": 89, "magnetic_order": "antiferromagnetic"}, "notes_on_the_results": {"notes": ["Another cut of this face gives 1.17 J/m².", "The remaining notes are on the crystal's structure and ground state.", "Learned potentials relaxed some other structures of this formula and put them higher, and DFT didn't calculate them, so one may still be lower.", "In its magnetic order, a distortion strains the crystal by up to 0.6% and shifts atoms by up to 0.05 Å, which is averaged out in the structure that is given."]}, "run_times": {"this_property": ["The learned potential PET-OMat, first guess at the structure, which DFT may not use (20 atoms): 12 s on 4 vCPUs (Intel Xeon).", "The learned potential PET-OMat, screening and relaxations of candidate slabs, 3 runs (at most 96 atoms): from 55 s (1 face) to 7.4 min (8 faces) on 16 vCPUs, summing to 9.4 min.", "r²SCAN relaxation in a fixed cell (60 atoms, 20 k-points, spin-polarised, cell with vacuum, 8 steps): 19 s on one H100 GPU.", "r²SCAN relaxation in a fixed cell, 4 runs (spin-polarised, cell with vacuum): from 4.0 min (40 atoms, 36 k-points, 6 steps) to 8.9 min (60 atoms, 20 k-points, 9 steps) on 16 vCPUs, summing to 22 min.", "r²SCAN single point, 4 runs (spin-polarised): from 7 s (20 atoms, 567 k-points) to 29 s (60 atoms, 42 k-points, cell with vacuum) on one H100 GPU, summing to 57 s.", "r²SCAN single point, 4 runs (spin-polarised): from 3.9 min (40 atoms, 81 k-points, cell with vacuum) to 8.4 min (60 atoms, 35 k-points, cell with vacuum) on 16 vCPUs, summing to 27 min.", "Together these used 16 vCPU-hours and 76 s of an H100.", "These runs were for 5 cuts of its faces together."]}}